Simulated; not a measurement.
{"formula": "LiN", "space_group": "Immm", "property": "band gap", "method": {"name": "HSE06, without phonons or spin–orbit coupling", "program": "dft", "known_error": "In our tests HSE06 closed several narrow gaps, of up to 0.3 eV, and an optical one of 0.75 eV. A zero can also be false where the real crystal has a lower symmetry."}, "notes": ["The calculation keeps the crystal's symmetry, so it could miss a gap that needs orbitals or charges to order, or atoms to pair."], "values": {"band_gap_eV": 0.0}, "structure": {"cell": {"a": 3.06, "b": 4.404, "c": 10.623}, "sites": [["Li", "2a", 0, 0, 0], ["Li", "2c", 0.5, 0.5, 0], ["Li", "4i", 0, 0, 0.2479], ["N", "8l", 0, 0.3569, 0.1225]], "relaxed_in": "r²SCAN", "starting_structure": "a calculated one from the Open Quantum Materials Database"}, "ground_state": {"method": "r²SCAN", "program": "dft", "energy_above_hull_meV_per_atom": 0, "band_gap_eV": 0.0, "magnetic_order": "none"}, "run_times": {"this_property": ["HSE06 single point with band energies (8 atoms, 243 k-points, bands at 10 k-points): 63 s on 16 vCPUs (AMD EPYC)."]}}